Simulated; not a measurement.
{"formula": "K3Au3Bi2", "space_group": "R-3m", "property": "orbital make-up of the electronic states", "method": {"name": "r²SCAN+rVV10, with Löwdin's projections of the states", "program": "our DFT code", "known_error": "In our tests on 61 crystals, our DFT code and VASP agreed within 0.05 eV on a centre and 1 point on a share nine times in ten, but another choice of orbitals often changes a share by 10 to 60% of itself, and typically moves a centre by 0.1 eV, or by 0.3 for an early metal's d and 0.7 for a metal's p."}, "notes": ["Our DFT code projects the states on free atoms' orbitals, made orthogonal by Löwdin's method, and our own script averages over energy, so counts and shares are approximate.", "A shell's centre is the mean energy of the middle 80% of its filled states, over all its element's atoms, and its marks are the means around their 10% and 90% points. Its count includes its share of the bonds, so a formally empty shell has one too.", "Energies are from the valence-band top, and states are counted down to −12 eV, or −17 for K 3p, Bi 6s and Bi 6p. A shell may have gaps between its marks, so its centre is a mean and needn't be a level. Weight in a distant band can pull a mark far out, and the centre too.", "The shares of the highest filled and the lowest empty state are means over any states that are degenerate with them. Those within 0.3 eV can differ, since a flatter band nearby can outweigh that state.", "These states are calculated without spin–orbit coupling, which would split Au 5d and Bi 6p, and could mix or swap the make-up of the band edges.", "The remaining notes are on the crystal's structure and ground state.", "The ground state's two gaps alone don't show whether spin–orbit coupling has inverted the bands.", "Without spin–orbit coupling, the gap in r²SCAN+rVV10 of a compound of Pb, Bi or Po can be far wider than the real one, as it is in PbTe and Bi₂Te₃.", "With spin–orbit coupling a gap in r²SCAN+rVV10 is usually too narrow, unless the bands are inverted, so it needn't be nearer the real one than the gap without."], "caution": "Some of these results are doubtful; see the notes after them.", "values": {"filled_shells": {"K 3p": {"electrons_per_atom": 6.0, "centre_eV": -14.64, "lower_mark_eV": -14.9, "upper_mark_eV": -14.4}, "Au 5d": {"electrons_per_atom": 9.8, "centre_eV": -3.66, "lower_mark_eV": -4.7, "upper_mark_eV": -2.5}, "Bi 6s": {"electrons_per_atom": 1.8, "centre_eV": -10.47, "lower_mark_eV": -11.0, "upper_mark_eV": -6.5}, "Bi 6p": {"electrons_per_atom": 4.1, "centre_eV": -1.71, "lower_mark_eV": -4.6, "upper_mark_eV": -0.3}}, "shares_within_0.3_eV_of_the_valence_band_top_percent": {"Bi 6p": 67, "Au 5d": 19, "the rest": 14}, "shares_within_0.3_eV_of_the_conduction_band_bottom_percent": {"Bi 6p": 10, "Bi 6s": 4, "Au 5d": 2, "the rest": 84}, "shares_of_the_highest_filled_state_percent": {"Bi 6p": 38, "Au 5d": 37, "the rest": 25}, "shares_of_the_lowest_empty_state_percent": {"Bi 6p": 11, "Bi 6s": 6, "the rest": 83}}, "structure": {"cell": {"a": 6.153, "c": 21.991}, "sites": [["K", "3a", 0, 0, 0], ["K", "6c", 0, 0, 0.4231], ["Au", "9d", 0.5, 0, 0.5], ["Bi", "6c", 0, 0, 0.2637]], "relaxed_in": "r²SCAN+rVV10", "starting_structure": "a calculated one, made by putting other elements into a structure from the Materials Project or the Crystallography Open Database and relaxing it with the learned potential PET-OMat"}, "ground_state": {"method": "r²SCAN+rVV10", "program": "our DFT code", "energy_above_hull_meV_per_atom": 0, "magnetic_order": "none"}, "notes_on_the_results": {"notes": ["The highest energy at which K 3p holds most of the states is −14.40 eV, and the next band begins 3.15 eV above that.", "The rest of the states lies in shells that aren't named, such as most elements' outer s, or in no orbital, as between the atoms. At the conduction-band bottom it is so large that the named shells are a poor description. Most metals' empty p shells aren't projected on, so their neighbours' counts and shares take in part of that weight."]}, "run_times": {"this_property": ["Our DFT code, r²SCAN+rVV10 single point with density of states (8 atoms, 6×6×6 k-mesh, 11×11×11 k-mesh for the density of states): 14 s on 16 vCPUs (AMD EPYC)."]}}